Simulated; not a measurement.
{"formula": "Na3Mn2ScSe6", "space_group": "C2/m", "property": "Bader charges", "method": {"name": "r²SCAN, with Bader's analysis of the density", "program": "our DFT code", "known_error": "In our tests on over 100 crystals, our DFT code's and VASP's mean charges of an element differed by 0.01 e in the median, and by about 0.3 e at most, in perchlorates, where our DFT code's match a calculation with all the electrons."}, "notes": ["A Bader charge is not an oxidation state: in a salt it's usually smaller, and in an alloy it also counts how the atoms share the space.", "Our own script averages the atoms' charges, and gives any maximum of the density on a bond between two like atoms of a non-metal or metalloid to those atoms.", "Electrons between the atoms, as in an electride, count as an atom's unless the density has a maximum there.", "The remaining notes are on the crystal's structure and ground state.", "Without a U, r²SCAN can turn an insulating sulfide or selenide with moments into a metal, as r²SCAN did GaV₄S₈ in our tests, though most such metals had no gap in HSE06 either.", "r²SCAN can give a metal moments that are too large, or that the real one lacks, and can choose the wrong order."], "values": {"mean_charges_e": {"Na": 0.85, "Mn": 1.23, "Sc": 1.82, "Se": -1.14}, "mean_basin_volumes_Å3": {"Na": 9.5, "Mn": 11.5, "Sc": 10.6, "Se": 33.6}}, "structure": {"cell": {"a": 6.643, "b": 11.501, "c": 7.247, "beta": 107.84}, "sites": [["Na", "2a", 0, 0, 0], ["Na", "4g", 0, 0.3346, 0], ["Mn", "4h", 0, 0.1667, 0.5], ["Sc", "2d", 0, 0.5, 0.5], ["Se", "4i", 0.2283, 0, 0.7122], ["Se", "8j", 0.242, 0.3288, 0.7121]], "relaxed_in": "r²SCAN", "starting_structure": "a calculated one from the Alexandria database"}, "ground_state": {"method": "r²SCAN", "program": "our DFT code", "energy_above_hull_meV_per_atom": 20, "magnetic_order": "ferromagnetic"}, "run_times": {"this_property": ["Our DFT code, r²SCAN single point with Bader charges (12 atoms, 8×8×8 k-mesh, spin-polarised): 2.3 min on 16 vCPUs (Intel Xeon)."]}}